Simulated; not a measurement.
{"formula": "TiNbMnRh", "space_group": "P4mm", "property": "Bader charges", "method": {"name": "r²SCAN, with Bader's analysis of the density", "program": "our DFT code", "known_error": "In our tests on over 100 crystals, our DFT code's and VASP's mean charges of an element differed by 0.01 e in the median, and by about 0.3 e at most, in perchlorates, where our DFT code's match a calculation with all the electrons."}, "notes": ["A Bader charge is not an oxidation state: in a salt it's usually smaller, and in an alloy it also counts how the atoms share the space.", "Our own script averages the atoms' charges, and gives any maximum of the density on a bond between two like atoms of a non-metal or metalloid to those atoms.", "Electrons between the atoms, as in an electride, count as an atom's unless the density has a maximum there.", "The remaining notes are on the crystal's structure and ground state.", "r²SCAN can give a metal moments that are too large, or that the real one lacks, and can choose the wrong order."], "values": {"mean_charges_e": {"Ti": 1.2, "Nb": 0.66, "Mn": -0.56, "Rh": -1.3}, "mean_basin_volumes_Å3": {"Ti": 10.2, "Nb": 15.9, "Mn": 16.0, "Rh": 19.0}}, "structure": {"cell": {"a": 2.935, "c": 7.099}, "sites": [["Ti", "1a", 0, 0, 0], ["Nb", "1a", 0, 0, 0.5043], ["Mn", "1b", 0.5, 0.5, 0.2355], ["Rh", "1b", 0.5, 0.5, 0.7765]], "relaxed_in": "r²SCAN", "starting_structure": "a calculated one from the Alexandria database"}, "ground_state": {"method": "r²SCAN", "program": "our DFT code", "energy_above_hull_meV_per_atom": 89, "magnetic_order": "antiferromagnetic"}, "run_times": {"this_property": ["Our DFT code, r²SCAN single point with Bader charges (8 atoms, 864 k-points, spin-polarised): 1.8 min on 4 vCPUs (Intel Xeon)."]}}